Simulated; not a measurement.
{"formula": "AlTiV2O6", "space_group": "R3", "property": "magnetocrystalline anisotropy and orbital moments", "method": {"name": "r²SCAN with spin–orbit coupling, in the projected form, by second variation, without the spins' canting", "program": "dft", "known_error": "Our tests hardly cover such a crystal, and so don't give its error. r²SCAN has no unique form for spins that can tilt. On 60 random magnets with small cells, in the DFT code but with older PAW data and coarser k-meshes, the spin–orbit part in its multicollinear form, which we trust less, differed from the projected form's by a median of 21%, and had the other sign for 6."}, "notes": ["The anisotropy is for 0 K, and includes the dipolar energy. We haven't tested the orbital moments against measurements.", "The remaining notes are on the crystal's structure and ground state.", "In our tests on oxides, the gap in r²SCAN with a U missed measured ones by 0.5 eV on average, and was about as often too wide as too narrow.", "r²SCAN+U can choose the wrong magnetic order, or give one to a crystal that really has none."], "caution": "Some of these results are doubtful; see the notes after them.", "values": {"anisotropy_constant_MJ_per_m3": -0.25, "anisotropy_energy_meV_per_magnetic_atom": -0.078, "easy_plane_at_right_angles_to": "c", "direction_is_clear_of_the_known_error": null, "orbital_moments_μB": {"spins along c": {"Ti": -0.001, "V1": -0.026, "V2": -0.023}, "spins along a": {"Ti": -0.004, "V1": -0.027, "V2": -0.035}}}, "structure": {"cell": {"a": 4.993, "c": 13.724}, "sites": [["Al", "3a", 0, 0, 0], ["Ti", "3a", 0, 0, 0.4981], ["V", "3a", 0, 0, 0.2028], ["V", "3a", 0, 0, 0.7001], ["O", "9b", 0.0129, 0.3776, 0.2695], ["O", "9b", 0.0207, 0.6492, 0.7636]], "relaxed_in": "r²SCAN+U (U = 1.4 eV on Ti and 1 eV on V)", "starting_structure": "a calculated one from the Alexandria database"}, "ground_state": {"method": "r²SCAN+U", "program": "dft", "energy_above_hull_meV_per_atom": 46, "magnetic_order": "antiferromagnetic", "kind_of_order_is_decided_in_this_method": false}, "notes_on_the_results": {"notes": ["In the calculated order, spins are parallel out to 3.66 Å, and opposed in all of the V1–V2 pairs at 3.70 Å and in none of the V1–V1 pairs at 4.99 Å. An element's sites are numbered as they come in the structure. The real crystal's pattern can be another.", "These values may be far off, even in sign, since it is an insulator whose V has 2 of one spin's d orbitals, and none of the other's, over 80% full.", "Spin–orbit coupling is added to the collinear state by second variation. In r²SCAN the spin moments within atomic spheres are Ti ±0.15, V1 ±1.87, V2 ±1.56 μB. This calculation leaves out the U, so its moments and gap differ from the ground state's. Without spin–orbit coupling, and on a rough k-mesh, the gap is about 0.5 eV.", "The spins come out lying in the plane at right angles to c. Along c they cost 0.078 meV per magnetic atom more, so K = −0.253 MJ/m³. In our tests on insulators semilocal functionals have missed by as much as this K, so which direction is easiest is in some doubt.", "In meV per magnetic atom, the energy along a less that along c is made of −0.057 from spin–orbit coupling in second variation and −0.021 from the dipolar fields between the atoms (without a sample's shape). Half the change in each element's spin–orbit energy is Al +0.000, Ti +0.000, V −0.055, O −0.002. That splits what two elements cause together equally between them, and would add up to the first part if second order were exact.", "Orbital moments are means over a site's atoms, projected on orthogonalised (Löwdin) atomic orbitals, in second variation, and positive where parallel to the atom's spin.", "The dipolar part is summed over the spin density of the run without spin–orbit coupling. It leaves out each atom's field on itself, taking an atom to be all the points that lie nearest to it.", "In its projected form, r²SCAN sees the spin density only along the direction that is being tested, so a tilt of the spins away from that direction has no exchange field. Symmetry lets the spins cant when they lie along some of these directions. The projected form leaves out the energy of that canting, which can exceed the whole anisotropy, and reverse its sign. Second variation in the multicollinear form, which includes canting but can also give an ion a false anisotropy, above all one of spin ½, would make the whole energy along a less that along c −0.047 meV per magnetic atom, in place of −0.078.", "The finest k-mesh has 784 points, with a smearing of 0.05 eV. The directions are compared by their free energies at that smearing. The PAW data and the cutoff, of 594 eV, are the defaults of the DFT code."]}, "run_times": {"this_property": ["r²SCAN single point (20 atoms, 98 k-points, spin-polarised): 12 s on 4 vCPUs (Intel Xeon).", "NumPy and SciPy, dipolar sum over the spin density: 5 s on 4 vCPUs (Intel Xeon).", "r²SCAN single point with force-theorem magnetic anisotropy, continued from the converged state, 3 runs (20 atoms, 98 k-points, spin-polarised): from 47 s to 3.9 min (784-point k-mesh for the non-self-consistent bands) on 4 vCPUs (Intel Xeon), summing to 7.8 min.", "Together these used 32 vCPU-minutes."]}}